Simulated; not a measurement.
{"formula": "InN", "space_group": "P6_3mc", "property": "the elastic constants, and the bulk, shear and Young's moduli", "method": {"name": "small strains, starting from the crystal as relaxed in MS2", "program": "VASP 6.6.1", "run_in": "MS2", "as_run": ["VASP strained the relaxed crystal, in MS2."], "in_general": "The cell is strained slightly along each independent direction, its atoms are relaxed, and the elastic constants are read from the stresses, in the ground state's own method and magnetic order. The moduli are Hill's means for a dense polycrystal at 0 K. They say how a perfect crystal gives at first, and nothing of when it yields or breaks. Our DFT code, VASP or ABINIT gives the forces and stresses, and our own scripts fit the constants to them. Outside our DFT code they also relax the atoms, and they correct VASP's stress for its cutoff."}, "notes": ["VASP strained the relaxed crystal, in MS2."], "values": {"bulk_modulus_in_GPa": 136, "shear_modulus_in_GPa": 52, "Young's_modulus_in_GPa": 138}, "structure": {"cell": {"a": 3.546, "c": 5.723}, "sites": [["In", "2b", "1/3", "2/3", 0], ["N", "2b", "1/3", "2/3", 0.3792]], "relaxed_in": "MS2", "starting_structure": "a measured one from the Crystallography Open Database"}, "notes_on_the_results": {"notes": ["Elastic constants in GPa (atoms relaxed under strains of about 2%, x along a and y in the plane of a and b): C₁₁ = 212, C₁₂ = 107, C₁₃ = 91.3, C₃₃ = 216, C₄₄ = 46.3.", "A polycrystal, by Hill's mean: bulk modulus 136 GPa, shear modulus 51.9 GPa, Young's modulus 138 GPa, Poisson's ratio 0.33."]}, "run_times": {"this_calculation": ["The learned potential PET-OMat, finite-difference Hessian to precondition DFT's relaxation, 4 runs (4 atoms): 10 to 11 s each on 4 vCPUs (AMD EPYC), summing to 42 s.", "VASP, MS2 relaxation in a fixed cell for the elastic constants, 2 runs (4 atoms, 5,733 k-points, 3 steps): 3.1 to 3.8 min each on 16 vCPUs (AMD EPYC).", "VASP, MS2 relaxation in a fixed cell for the elastic constants, 2 runs (4 atoms, 5,733 k-points, 3 steps): 11 to 14 min each on 32 vCPUs (AMD EPYC).", "Together these used 15 vCPU-hours."]}}